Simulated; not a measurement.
{"formula": "CrSe2", "space_group": "P-3m1", "property": "electric field gradients and quadrupole couplings", "method": {"name": "r²SCAN+rVV10", "program": "dft", "known_error": "In our tests on 74 crystals, none a known magnet or with a U, 83 quadrupole couplings lay typically 10% from the measured ones, but small ones can be far off, and in four salts with nearly degenerate d orbitals Fe's Mössbauer splittings were mostly 1.6 to 3 times too large."}, "notes": ["The gradients are for atoms at rest. Vzz is the tensor's principal value of largest size. A coupling is the size of eQVzz/h, for the isotope's tabulated quadrupole moment Q (Stone, IAEA, INDC(NDS)-0833, 2021).", "The gradients are those of the magnetic state, whose order, uneven filling of the orbitals or slight distortion can give a site a gradient or an asymmetry that the structure's symmetry forbids. Where it makes a site's atoms differ, the largest is given. An NQR line leaves out the hyperfine field of that order, which would split it.", "The remaining notes are on the crystal's structure and ground state.", "Without a U, r²SCAN+rVV10 can turn an insulating sulfide or selenide with moments into a metal, as r²SCAN did GaV₄S₈ in our tests, though most such metals had no gap in HSE06 either.", "r²SCAN+rVV10 can give a metal moments that are too large, or that the real one lacks, and can choose the wrong order.", "r²SCAN's large moments on Cr made several metals' volumes over 5% too large in our tests."], "caution": "Some of these results are doubtful; see the notes after them.", "values": {"sites": {"Cr": {"Vzz_1e21_V_per_m2": -1.03, "asymmetry": 0.0, "Vzz_axis": "along c", "isotope": "53Cr", "quadrupole_coupling_size_MHz": 3.74, "highest_NQR_line_MHz": 1.87}, "Se": {"Vzz_1e21_V_per_m2": -3.29, "asymmetry": 0.0}}}, "structure": {"cell": {"a": 3.515, "c": 5.678}, "sites": [["Cr", "1a", 0, 0, 0], ["Se", "2d", "1/3", "2/3", 0.2527]], "relaxed_in": "r²SCAN+rVV10", "starting_structure": "a calculated one from the Open Quantum Materials Database"}, "ground_state": {"method": "r²SCAN+rVV10", "program": "dft", "energy_above_hull_meV_per_atom": 43, "magnetic_order": "ferromagnetic"}, "notes_on_the_results": {"notes": ["By Löwdin's projections, Cr's d orbitals hold 4.85 electrons, and dxy + dx²−y² − (dxz + dyz)/2 − dz² is +0.02, with z along the axis of Vzz. These counts move charge from anions to cations, so they compare only between sites with like neighbours, and to about 0.03 electron. A positive imbalance makes Vzz more positive, but uneven p orbitals, which aren't counted, often outweigh it.", "At Se, a coarser mesh of k-points may change the gradient by up to a quarter, or by 0.04 × 10²¹ V/m² where it is small.", "The remaining notes are on the crystal's structure and ground state.", "The crystal's relaxation moved far from the starting structure.", "The crystal's relaxation began in space group C2/m with 3 atoms in the primitive cell, and ended within 0.03 Å of the higher symmetry of space group P-3m1."]}, "run_times": {"this_property": ["r²SCAN+rVV10 single point with electric field gradients, 2 runs (3 atoms, spin-polarised): 96 s (6,600 k-points) and 3.9 min (17,280 k-points) on 16 vCPUs (Intel Xeon).", "r²SCAN+rVV10 single point (3 atoms, 3,840 k-points, spin-polarised): 67 s on 16 vCPUs (Intel Xeon).", "Together these used 1.8 vCPU-hours."]}}